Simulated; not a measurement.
{"formula": "AgAlSe2", "space_group": "I-42d", "property": "a U for most anions' p and metals' d shells, and the gap", "method": {"name": "ACBN0, starting from the crystal as relaxed in r²SCAN", "program": "Octopus 16.4; Quantum ESPRESSO 7.5", "run_in": "PBEsol+U by ACBN0", "as_run": ["Octopus calculated a U, less its J, for each shell below, from its own orbitals and occupations by ACBN0, self-consistently in PBEsol, without spin or spin–orbit coupling and with no atom moved."], "by_quantity": ["band gap: PBEsol with ACBN0's U's"], "in_general": "ACBN0 gives most anions' p shells and most metals' filled or filling d shells a U, from their Hartree–Fock energy, self-consistently in PBEsol without spin–orbit coupling. Its orbitals aren't orthogonalised, which can change gaps by 1 eV. A magnet starts from its ground state's order, and its orbitals' states aren't searched. On 67 crystals, four magnetic, our tests missed measured gaps by 0.5 eV on average, and by up to 2.4. Octopus calculates the U's and the bands, and Quantum ESPRESSO checks the gap with the same U's. Our own scripts read the gaps from them."}, "notes": ["Octopus calculated a U, less its J, for each shell below, from its own orbitals and occupations by ACBN0, self-consistently in PBEsol, without spin or spin–orbit coupling and with no atom moved.", "Hubbard U: Ag 4d 7.05 and Se 4p 2.57 eV. No other shell gets one. A state counts towards a U by its share on that shell, so the U is smaller, often by half, where the shell's band mixes with another.", "The band edges were sought on the k-mesh, and at the ground state's own edges and nearest valleys."], "structure": {"cell": {"a": 6, "c": 10.939}, "sites": [["Ag", "4a", 0, 0, 0], ["Al", "4b", 0, 0, 0.5], ["Se", "8d", 0.2876, 0.25, 0.125]], "relaxed_in": "r²SCAN", "starting_structure": "a measured one from the Crystallography Open Database"}, "values": {"band_gap_by_ACBN0_in_eV": 2.06, "mean_U_of_the_most_electronegative_anion's_p_shell_by_ACBN0_in_eV": 2.6}, "notes_on_the_results": {"notes": ["Band gap: those U's give 2.06 eV (Quantum ESPRESSO, which checks it, gives 2.07 eV). It is direct. In plain PBEsol, on the same structure, the gap is 1.11 eV."]}, "run_times": {"this_calculation": ["Octopus, PBEsol ACBN0 self-consistent DFT+U ground state with a second run without U (8 atoms, 32 k-points, 42×36×42 real-space grid): 14 min on 16 vCPUs (AMD EPYC)."]}}